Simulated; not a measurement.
{"formula": "Mn2PdO6", "space_group": "P-31m", "property": "refractive index and optical absorption", "method": {"name": "r²SCAN+U+rVV10 by independent particles, moved to HSE06's gap, without excitons, local fields, phonons or spin–orbit coupling", "program": "dft", "known_error": "We have no test on magnets, and in our tests on 54 other crystals with direct gaps over 1.2 eV, it missed the refractive index measured below the gap by 3% on average."}, "notes": ["In a magnet one shift for all transitions is crude, and those within an ion's own shell, which colour many such crystals, are missing. Local fields would lower the index and the absorption most for light polarised perpendicular to its layers. In our tests on four layered semiconductors, that index less the one within the layers was 0.2 to 0.6 too high, so a large birefringence may be half the real one, and a small one many times too small or of the wrong sign.", "The onsets share the error of HSE06's gap. In our tests on 44 magnetic insulators of 3d metals, HSE06 missed the measured gap, mostly an edge of absorption, by 0.7 eV on average, and was usually too wide.", "The remaining notes are on the crystal's structure and ground state.", "In our tests on oxides, the gap in r²SCAN with a U missed measured ones by 0.5 eV on average, and was about as often too wide as too narrow.", "r²SCAN+U+rVV10 can choose the wrong magnetic order, or give one to a crystal that really has none."], "structure": {"cell": {"a": 5.052, "c": 4.375}, "sites": [["Mn", "2c", "1/3", "2/3", 0], ["Pd", "1a", 0, 0, 0], ["O", "6k", 0.3462, 0, 0.2197]], "relaxed_in": "r²SCAN+U+rVV10 (U = 1.7 eV on Mn)", "starting_structure": "a calculated one from the Alexandria database"}, "values": {"refractive_index_at_long_wavelengths": 2.62, "electronic_permittivity": 6.87, "refractive_index_at_589_nm": 2.8, "refractive_index_at_589_nm_by_polarisation": {"across c": 3.02, "along c": 2.3}, "birefringence_at_long_wavelengths": 0.61, "birefringence_at_589_nm": 0.722, "abbe_number": 11, "onset_of_direct_absorption_at_1_per_μm_eV": 3.41, "onset_above_band_gap_eV": 0.24, "onset_of_direct_absorption_at_10_per_μm_eV": 3.62, "direct_absorption_at_589_nm_per_μm": 0, "efficiency_of_an_ideal_solar_cell_0.5_μm_thick_by_direct_absorption_percent": 1.5}, "ground_state": {"method": "r²SCAN+U+rVV10", "program": "dft", "energy_above_hull_meV_per_atom": 78, "magnetic_order": "antiferromagnetic"}, "notes_on_the_results": {"notes": ["Every transition is moved up by 1.17 eV, which makes the least direct gap 3.41 eV, as in HSE06. The band gap in HSE06 is 3.18 eV, and without phonons nothing is absorbed between the two.", "The transition across r²SCAN+U+rVV10's least direct gap is weak: its Kane energy 2|p|²/m is 0.05 eV, as a mean over polarisations (0.07 across c and 0.00 along c). The first transition at that point whose mean Kane energy is 1 eV or more lies 1.01 eV higher.", "Up to 10 eV, the mean ε₂, smoothed by 0.1 eV, has peaks of 13 at 4.6 eV, 9.5 at 6.0 eV and 8.3 at 7.0 eV.", "Sunlight (AM1.5G) offers 1.1 mA/cm² above the band gap of 3.18 eV, of which a film 500 nm thick on a mirror, with no reflection at its front, absorbs 0.6 by direct transitions. With only the radiative loss of a perfect absorber with that gap, a film's efficiency would be 1.5%."]}, "run_times": {"this_property": ["HSE06 single point with band energies (18 atoms, 48 k-points, bands at 3 k-points, spin-polarised): 46 s on 16 vCPUs (AMD EPYC).", "r²SCAN+U+rVV10 single point with independent-particle optics, 2 runs (18 atoms, 320 k-points, spin-polarised): 25 s (1 k-point for the optics, 55 empty bands) and 7.6 min (77 empty bands, k·p interpolation between the k-points) on 16 vCPUs (AMD EPYC).", "Together these used 2.3 vCPU-hours."]}}